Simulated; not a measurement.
{"formula": "C20H28CuNa2O26", "space_group": "C2/m", "property": "effective masses", "method": {"name": "r²SCAN+rVV10 without spin–orbit coupling or phonons, as the bare bands' conductivity masses, averaged over each edge's carriers at 300 K", "program": "The DFT code and BoltzTraP2 26.3.1"}, "notes": ["A carrier's mass is the harmonic mean over directions.", "The distance to the next band is the least at one k-point, among the states within 0.1 eV of the edge.", "A density-of-states mass is that of one band with both spins which would hold as many carriers.", "The moments are held in their order, which a real crystal may have lost at 300 K. Another order, even of nearly the same energy, can halve or double a heavy mass.", "Values are capped at 50 mₑ. A heavier mass is only rough, and the interpolation's noise can make it far too light.", "Coordinates of k are in the reciprocal axes of the conventional cell.", "The remaining notes are on the crystal's structure and ground state.", "r²SCAN binds monovalent Cu in oxides too weakly against divalent Cu and the metal, by about 0.1 eV for each Cu atom in our test against measurement. So it makes Cu₂O unstable against CuO and Cu, though the real one is stable.", "Without a U, the gap in r²SCAN+rVV10 of a compound with moments on an open d shell can be several times too narrow.", "r²SCAN+rVV10 can choose the wrong magnetic order, or give one to a crystal that really has none."], "caution": "Some of these results are doubtful; see the notes after them.", "values": {"electron_mass_mₑ": "over 50", "electron_masses_by_direction_mₑ": {"at 19° from the normal to the bc plane": "over 50", "at 19° from c": "over 50", "along b": "over 50"}, "electron_density_of_states_mass_mₑ": 12, "effective_density_of_conduction_states_at_300_K_per_cm3": 1.1e+21, "conduction_bottom_at": "Γ", "distance_to_the_next_conduction_band_of_its_spin_eV": 0.3, "distance_to_the_conduction_bottom_of_the_other_spin_eV": 0.31, "hole_mass_mₑ": "over 50", "hole_masses_by_direction_mₑ": {"at 2° from c": "over 50", "along b": "over 50", "at 2° from the normal to the bc plane": "over 50"}, "hole_density_of_states_mass_mₑ": 13, "effective_density_of_valence_states_at_300_K_per_cm3": 1.2e+21, "valence_top_at": "zone-boundary point k = (0, 0, 0.5)", "distance_to_the_next_valence_band_of_its_spin_eV": 1.13, "distance_to_the_valence_top_of_the_other_spin_eV": 0.7}, "structure": {"cell": {"a": 7, "b": 20.275, "c": 10.28, "beta": 103.08}, "sites": [["Na", "4i", 0.3178, 0, 0.3288], ["Cu", "2a", 0, 0, 0], ["H", "4h", 0, 0.1271, 0.5], ["H", "4h", 0, 0.3671, 0.5], ["H", "8j", 0.0741, 0.3757, 0.0683], ["H", "8j", 0.0811, 0.1262, 0.0664], ["H", "8j", 0.0945, 0.0386, 0.7604], ["H", "8j", 0.1452, 0.4611, 0.949], ["H", "8j", 0.1915, 0.2481, 0.1625], ["H", "8j", 0.2214, 0.4618, 0.3985], ["C", "4h", 0, 0.1804, 0.5], ["C", "4h", 0, 0.3139, 0.5], ["C", "8j", 0.1052, 0.718, 0.6137], ["C", "8j", 0.1067, 0.2123, 0.6132], ["C", "8j", 0.2058, 0.3294, 0.7214], ["C", "8j", 0.2134, 0.1657, 0.7208], ["O", "4g", 0, 0.0974, 0], ["O", "4g", 0, 0.4057, 0], ["O", "4i", 0.0218, 0, 0.7789], ["O", "4i", 0.2861, 0, 0.0778], ["O", "4i", 0.3312, 0, 0.5643], ["O", "8j", 0.1935, 0.1937, 0.1655], ["O", "8j", 0.1901, 0.3111, 0.1682], ["O", "8j", 0.1929, 0.3888, 0.7013], ["O", "8j", 0.2046, 0.1056, 0.6972]], "relaxed_in": "r²SCAN+rVV10", "starting_structure": "a measured one from the Crystallography Open Database"}, "ground_state": {"method": "r²SCAN+rVV10", "program": "dft", "energy_above_hull_meV_per_atom": 95, "magnetic_order": "ferromagnetic", "kind_of_order_is_decided_in_this_method": false}, "notes_on_the_results": {"notes": ["Electrons, whose edge lies at Γ: 850 mₑ at 19° from the normal to the bc plane, 1400 at 19° from c and 4700 along b, with a harmonic mean of 1400. Their density-of-states mass, that of one band with both spins which would hold as many carriers as all their valleys do, is 12.4 mₑ. At the edge's own wavevector, the next band of its spin lies 0.33 eV higher. Among the states within 0.1 eV of the edge, that vertical distance falls to about 0.30 eV. The other spin's edge lies about 0.31 eV higher.", "The valence band comes within 0.02 eV of its top at Γ too.", "Holes, whose edge lies at the zone-boundary point k = (0, 0, 0.5): 860 mₑ at 2° from c, 3300 along b and 16000 at 2° from the normal to the bc plane, with a harmonic mean of 2000. Their band comes within 0.02 eV of that edge at Γ, where the gap counts as direct. Their density-of-states mass, that of one band with both spins which would hold as many carriers as all their valleys do, is 13.2 mₑ. At the edge's own wavevector, the next band of its spin lies 1.13 eV lower. Among the states within 0.1 eV of the edge, that vertical distance is no smaller. The other spin's edge lies about 0.70 eV lower.", "HSE06 puts the conduction bottom at zone-boundary point k = (0, 0, 0.5), so the electrons' masses may differ from these.", "HSE06 puts the valence top in the other spin, so the holes' masses may differ from these.", "The gap of these bands, 1.33 eV, is well under HSE06's, 3.57, but HSE06 can overstate the gaps of such compounds, so either may be the nearer.", "The remaining notes are on the crystal's structure and ground state.", "Its volume ends 6% smaller than in the measured structure from which it began. The calculation leaves out thermal and zero-point expansion.", "The magnetic order is undecided, since the lowest states are too close to rank with confidence."], "on_the_method": {"known_error": "We have no test on magnets or on bands as narrow as its electrons' and holes', whose masses depend strongly on the functional, and whose real carriers often hop as small polarons."}}, "run_times": {"this_property": ["r²SCAN+rVV10 single point with band energies, 4 runs (77 atoms, 80 k-points, spin-polarised): from 81 s (bands at 28 k-points) to 5.5 min (bands at 320 k-points) on 16 vCPUs (AMD EPYC), summing to 13 min.", "BoltzTraP2, band interpolation and Boltzmann transport (77 atoms, 4 bands, 28 irreducible k-points): 2 s on 4 vCPUs (AMD EPYC).", "Together these used 3.6 vCPU-hours."]}}